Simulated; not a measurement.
{"series": "Core levels after adsorption of SiMe3(NMe2) on the bare nonpolar faces of hexagonal semiconductors", "what_changes": "the compound", "about": "These values are gathered from the members' own records, and the series may have further members that aren't given here. A pair of members is compared in the methods that have both. The methods disagree on it if two put it in opposite orders, each by more than any stated margin, and it's otherwise too close to tell if one is within that margin. Signs are counted likewise. A percentage is null where the mean size is within the margin. Agreement between methods doesn't show that they're right.", "quantities": [{"quantity": "Si 2p3/2 binding energy from the clean face's vacuum level, in eV", "methods_and_checks": ["Plane-wave PAW DFT in VASP 6.6.1, as the difference of total energies with and without a core hole, corrected on a surface for the hole's periodic images. Each functional takes the same structure, which r²SCAN+rVV10 in our DFT code relaxed, mostly from a learned potential's proposal. Each element's binding energies are tied to one measured line, so the functionals' agreement on their size shows little, and it's their changes between members that test them. The runs have a frozen core, and on our test molecules r²SCAN's 2p shifts of Al, Si, P and S were on average 6 to 7% larger than all-electron PySCF's, by up to 0.6 eV, and some metals' were off by as large a share or more. A small shift whose initial- and final-state parts nearly cancel can be off by a larger one. A member with unlike atoms of an element gives the sort that its note names. Unless the quantity names an element, that atom can be of another element from one member to the next, as the one that binds comes first. Outside metals each face has its own zero, its vacuum level, so a change of binding energy between faces includes that of their potentials, and spectra wouldn't show it as it stands. Members can differ in their site and coverage, and their own records have the known errors."], "members": [{"member": "bare 4H-SiC(11-20)", "note": "2p3/2 of Si in SiMe3(NMe2), bonded to 3 C and N; its sort is unchecked against measurements", "r²SCAN": 106.79, "HSE06": 106.81, "PBEsol": 106.72}, {"member": "bare AlN(10-10)", "note": "2p3/2 of Si in SiMe3(NMe2), bonded to 3 C and N; its sort is unchecked against measurements", "r²SCAN": 106.15, "HSE06": 106.17, "PBEsol": 106.08}, {"member": "bare GaN(10-10)", "note": "2p3/2 of Si in SiMe3(NMe2), bonded to N and 3 C; its sort is unchecked against measurements", "r²SCAN": 106.18, "HSE06": 106.2, "PBEsol": 106.12}], "agreement": {"margin": 0.1, "all methods": {"on_each_member's_sign": {"agree": 3, "disagree": 0}, "on_each_pair's_order": {"agree": 2, "disagree": 0, "too_close_to_tell": 1}}, "HSE06 against r²SCAN": {"on_each_member's_sign": {"agree": 3, "disagree": 0}, "on_each_pair's_order": {"agree": 2, "disagree": 0, "too_close_to_tell": 1}, "mean_difference": 0.02, "mean_absolute_difference_as_percent_of_the_mean_size": 0.0, "mean_absolute_difference_in_changes_between_members_as_percent_of_their_mean_size": 0.0}, "PBEsol against r²SCAN": {"on_each_member's_sign": {"agree": 3, "disagree": 0}, "on_each_pair's_order": {"agree": 2, "disagree": 0, "too_close_to_tell": 1}, "mean_difference": -0.0667, "mean_absolute_difference_as_percent_of_the_mean_size": 0.1, "mean_absolute_difference_in_changes_between_members_as_percent_of_their_mean_size": 1.6}}}, {"quantity": "shift from free SiMe3(NMe2)'s Si bonded to N and 3 C, in eV", "methods_and_checks": ["Plane-wave PAW DFT in VASP 6.6.1, as the difference of total energies with and without a core hole, corrected on a surface for the hole's periodic images. Each functional takes the same structure, which r²SCAN+rVV10 in our DFT code relaxed, mostly from a learned potential's proposal. Each element's binding energies are tied to one measured line, so the functionals' agreement on their size shows little, and it's their changes between members that test them. The runs have a frozen core, and on our test molecules r²SCAN's 2p shifts of Al, Si, P and S were on average 6 to 7% larger than all-electron PySCF's, by up to 0.6 eV, and some metals' were off by as large a share or more. A small shift whose initial- and final-state parts nearly cancel can be off by a larger one. A member with unlike atoms of an element gives the sort that its note names. Unless the quantity names an element, that atom can be of another element from one member to the next, as the one that binds comes first. Outside metals each face has its own zero, its vacuum level, so a change of binding energy between faces includes that of their potentials, and spectra wouldn't show it as it stands. Members can differ in their site and coverage, and their own records have the known errors."], "members": [{"member": "bare 4H-SiC(11-20)", "note": "2p3/2 of Si in SiMe3(NMe2), bonded to 3 C and N; counted from free SiMe3(NMe2)'s Si bonded to N and 3 C; its sort is unchecked against measurements", "r²SCAN": 0.93, "HSE06": 0.93, "PBEsol": 0.86}, {"member": "bare AlN(10-10)", "note": "2p3/2 of Si in SiMe3(NMe2), bonded to 3 C and N; counted from free SiMe3(NMe2)'s Si bonded to N and 3 C; its sort is unchecked against measurements", "r²SCAN": 0.29, "HSE06": 0.29, "PBEsol": 0.22}, {"member": "bare GaN(10-10)", "note": "2p3/2 of Si in SiMe3(NMe2), bonded to N and 3 C; counted from free SiMe3(NMe2)'s Si bonded to N and 3 C; its sort is unchecked against measurements", "r²SCAN": 0.32, "HSE06": 0.32, "PBEsol": 0.26}], "agreement": {"margin": 0.1, "all methods": {"on_each_member's_sign": {"agree": 3, "disagree": 0}, "on_each_pair's_order": {"agree": 2, "disagree": 0, "too_close_to_tell": 1}}, "HSE06 against r²SCAN": {"on_each_member's_sign": {"agree": 3, "disagree": 0}, "on_each_pair's_order": {"agree": 2, "disagree": 0, "too_close_to_tell": 1}, "mean_difference": 0.0, "mean_absolute_difference_as_percent_of_the_mean_size": 0.0, "mean_absolute_difference_in_changes_between_members_as_percent_of_their_mean_size": 0.0}, "PBEsol against r²SCAN": {"on_each_member's_sign": {"agree": 3, "disagree": 0}, "on_each_pair's_order": {"agree": 2, "disagree": 0, "too_close_to_tell": 1}, "mean_difference": -0.0667, "mean_absolute_difference_as_percent_of_the_mean_size": 13.0, "mean_absolute_difference_in_changes_between_members_as_percent_of_their_mean_size": 1.6}}}, {"quantity": "N 1s binding energy from the clean face's vacuum level, in eV", "methods_and_checks": ["Plane-wave PAW DFT in VASP 6.6.1, as the difference of total energies with and without a core hole, corrected on a surface for the hole's periodic images. Each functional takes the same structure, which r²SCAN+rVV10 in our DFT code relaxed, mostly from a learned potential's proposal. Each element's binding energies are tied to one measured line, so the functionals' agreement on their size shows little, and it's their changes between members that test them. The runs have a frozen core, and on our test molecules r²SCAN's 2p shifts of Al, Si, P and S were on average 6 to 7% larger than all-electron PySCF's, by up to 0.6 eV, and some metals' were off by as large a share or more. A small shift whose initial- and final-state parts nearly cancel can be off by a larger one. A member with unlike atoms of an element gives the sort that its note names. Unless the quantity names an element, that atom can be of another element from one member to the next, as the one that binds comes first. Outside metals each face has its own zero, its vacuum level, so a change of binding energy between faces includes that of their potentials, and spectra wouldn't show it as it stands. Members can differ in their site and coverage, and their own records have the known errors."], "members": [{"member": "bare 4H-SiC(11-20)", "note": "1s of N in SiMe3(NMe2), bonded to 2 C and Si, and to Si of the surface; its sort is unchecked against measurements", "r²SCAN": 405.47, "HSE06": 405.52, "PBEsol": 405.54}, {"member": "bare AlN(10-10)", "note": "1s of N in SiMe3(NMe2), bonded to 2 C and Si, and to Al of the surface; its sort is unchecked against measurements", "r²SCAN": 404.8, "HSE06": 404.85, "PBEsol": 404.87}, {"member": "bare GaN(10-10)", "note": "1s of N in SiMe3(NMe2), bonded to 2 C and Si, and to Ga of the surface; its sort is unchecked against measurements", "r²SCAN": 404.75, "HSE06": 404.79, "PBEsol": 404.85}], "agreement": {"margin": 0.1, "all methods": {"on_each_member's_sign": {"agree": 3, "disagree": 0}, "on_each_pair's_order": {"agree": 2, "disagree": 0, "too_close_to_tell": 1}}, "HSE06 against r²SCAN": {"on_each_member's_sign": {"agree": 3, "disagree": 0}, "on_each_pair's_order": {"agree": 2, "disagree": 0, "too_close_to_tell": 1}, "mean_difference": 0.0467, "mean_absolute_difference_as_percent_of_the_mean_size": 0.0, "mean_absolute_difference_in_changes_between_members_as_percent_of_their_mean_size": 1.4}, "PBEsol against r²SCAN": {"on_each_member's_sign": {"agree": 3, "disagree": 0}, "on_each_pair's_order": {"agree": 2, "disagree": 0, "too_close_to_tell": 1}, "mean_difference": 0.08, "mean_absolute_difference_as_percent_of_the_mean_size": 0.0, "mean_absolute_difference_in_changes_between_members_as_percent_of_their_mean_size": 4.2}}}, {"quantity": "shift from free SiMe3(NMe2)'s N bonded to 2 C and Si, in eV", "methods_and_checks": ["Plane-wave PAW DFT in VASP 6.6.1, as the difference of total energies with and without a core hole, corrected on a surface for the hole's periodic images. Each functional takes the same structure, which r²SCAN+rVV10 in our DFT code relaxed, mostly from a learned potential's proposal. Each element's binding energies are tied to one measured line, so the functionals' agreement on their size shows little, and it's their changes between members that test them. The runs have a frozen core, and on our test molecules r²SCAN's 2p shifts of Al, Si, P and S were on average 6 to 7% larger than all-electron PySCF's, by up to 0.6 eV, and some metals' were off by as large a share or more. A small shift whose initial- and final-state parts nearly cancel can be off by a larger one. A member with unlike atoms of an element gives the sort that its note names. Unless the quantity names an element, that atom can be of another element from one member to the next, as the one that binds comes first. Outside metals each face has its own zero, its vacuum level, so a change of binding energy between faces includes that of their potentials, and spectra wouldn't show it as it stands. Members can differ in their site and coverage, and their own records have the known errors."], "members": [{"member": "bare 4H-SiC(11-20)", "note": "1s of N in SiMe3(NMe2), bonded to 2 C and Si, and to Si of the surface; counted from free SiMe3(NMe2)'s N bonded to 2 C and Si; its sort is unchecked against measurements", "r²SCAN": 1.74, "HSE06": 1.75, "PBEsol": 1.65}, {"member": "bare AlN(10-10)", "note": "1s of N in SiMe3(NMe2), bonded to 2 C and Si, and to Al of the surface; counted from free SiMe3(NMe2)'s N bonded to 2 C and Si; its sort is unchecked against measurements", "r²SCAN": 1.06, "HSE06": 1.08, "PBEsol": 0.98}, {"member": "bare GaN(10-10)", "note": "1s of N in SiMe3(NMe2), bonded to 2 C and Si, and to Ga of the surface; counted from free SiMe3(NMe2)'s N bonded to 2 C and Si; its sort is unchecked against measurements", "r²SCAN": 1.01, "HSE06": 1.02, "PBEsol": 0.96}], "agreement": {"margin": 0.1, "all methods": {"on_each_member's_sign": {"agree": 3, "disagree": 0}, "on_each_pair's_order": {"agree": 2, "disagree": 0, "too_close_to_tell": 1}}, "HSE06 against r²SCAN": {"on_each_member's_sign": {"agree": 3, "disagree": 0}, "on_each_pair's_order": {"agree": 2, "disagree": 0, "too_close_to_tell": 1}, "mean_difference": 0.0133, "mean_absolute_difference_as_percent_of_the_mean_size": 1.0, "mean_absolute_difference_in_changes_between_members_as_percent_of_their_mean_size": 1.4}, "PBEsol against r²SCAN": {"on_each_member's_sign": {"agree": 3, "disagree": 0}, "on_each_pair's_order": {"agree": 2, "disagree": 0, "too_close_to_tell": 1}, "mean_difference": -0.0733, "mean_absolute_difference_as_percent_of_the_mean_size": 5.8, "mean_absolute_difference_in_changes_between_members_as_percent_of_their_mean_size": 5.5}}}, {"quantity": "C 1s binding energy from the clean face's vacuum level, in eV", "methods_and_checks": ["Plane-wave PAW DFT in VASP 6.6.1, as the difference of total energies with and without a core hole, corrected on a surface for the hole's periodic images. Each functional takes the same structure, which r²SCAN+rVV10 in our DFT code relaxed, mostly from a learned potential's proposal. Each element's binding energies are tied to one measured line, so the functionals' agreement on their size shows little, and it's their changes between members that test them. The runs have a frozen core, and on our test molecules r²SCAN's 2p shifts of Al, Si, P and S were on average 6 to 7% larger than all-electron PySCF's, by up to 0.6 eV, and some metals' were off by as large a share or more. A small shift whose initial- and final-state parts nearly cancel can be off by a larger one. A member with unlike atoms of an element gives the sort that its note names. Unless the quantity names an element, that atom can be of another element from one member to the next, as the one that binds comes first. Outside metals each face has its own zero, its vacuum level, so a change of binding energy between faces includes that of their potentials, and spectra wouldn't show it as it stands. Members can differ in their site and coverage, and their own records have the known errors."], "members": [{"member": "bare 4H-SiC(11-20)", "note": "1s of C in SiMe3(NMe2), bonded to 3 H and N; the mean of 1 at 290.86 and 1 at 291.31 in r²SCAN; its sort is unchecked against measurements", "r²SCAN": 291.08, "HSE06": 291.1, "PBEsol": 291.0}, {"member": "bare AlN(10-10)", "note": "1s of C in SiMe3(NMe2), bonded to 3 H and N; its sort is unchecked against measurements", "r²SCAN": 290.95, "HSE06": 290.96, "PBEsol": 290.85}, {"member": "bare GaN(10-10)", "note": "1s of C in SiMe3(NMe2), bonded to 3 H and N; its sort is unchecked against measurements", "r²SCAN": 290.96, "HSE06": 290.98, "PBEsol": 290.87}], "agreement": {"margin": 0.1, "all methods": {"on_each_member's_sign": {"agree": 3, "disagree": 0}, "on_each_pair's_order": {"agree": 2, "disagree": 0, "too_close_to_tell": 1}}, "HSE06 against r²SCAN": {"on_each_member's_sign": {"agree": 3, "disagree": 0}, "on_each_pair's_order": {"agree": 2, "disagree": 0, "too_close_to_tell": 1}, "mean_difference": 0.0167, "mean_absolute_difference_as_percent_of_the_mean_size": 0.0, "mean_absolute_difference_in_changes_between_members_as_percent_of_their_mean_size": null}, "PBEsol against r²SCAN": {"on_each_member's_sign": {"agree": 3, "disagree": 0}, "on_each_pair's_order": {"agree": 2, "disagree": 0, "too_close_to_tell": 1}, "mean_difference": -0.09, "mean_absolute_difference_as_percent_of_the_mean_size": 0.0, "mean_absolute_difference_in_changes_between_members_as_percent_of_their_mean_size": null}}}, {"quantity": "shift from free SiMe3(NMe2)'s C bonded to 3 H and N, in eV", "methods_and_checks": ["Plane-wave PAW DFT in VASP 6.6.1, as the difference of total energies with and without a core hole, corrected on a surface for the hole's periodic images. Each functional takes the same structure, which r²SCAN+rVV10 in our DFT code relaxed, mostly from a learned potential's proposal. Each element's binding energies are tied to one measured line, so the functionals' agreement on their size shows little, and it's their changes between members that test them. The runs have a frozen core, and on our test molecules r²SCAN's 2p shifts of Al, Si, P and S were on average 6 to 7% larger than all-electron PySCF's, by up to 0.6 eV, and some metals' were off by as large a share or more. A small shift whose initial- and final-state parts nearly cancel can be off by a larger one. A member with unlike atoms of an element gives the sort that its note names. Unless the quantity names an element, that atom can be of another element from one member to the next, as the one that binds comes first. Outside metals each face has its own zero, its vacuum level, so a change of binding energy between faces includes that of their potentials, and spectra wouldn't show it as it stands. Members can differ in their site and coverage, and their own records have the known errors."], "members": [{"member": "bare 4H-SiC(11-20)", "note": "1s of C in SiMe3(NMe2), bonded to 3 H and N; the mean of 1 at -0.30 and 1 at 0.15 in r²SCAN; counted from free SiMe3(NMe2)'s C bonded to 3 H and N; its sort is unchecked against measurements", "r²SCAN": -0.08, "HSE06": -0.07, "PBEsol": -0.14}, {"member": "bare AlN(10-10)", "note": "1s of C in SiMe3(NMe2), bonded to 3 H and N; counted from free SiMe3(NMe2)'s C bonded to 3 H and N; its sort is unchecked against measurements", "r²SCAN": -0.22, "HSE06": -0.21, "PBEsol": -0.3}, {"member": "bare GaN(10-10)", "note": "1s of C in SiMe3(NMe2), bonded to 3 H and N; counted from free SiMe3(NMe2)'s C bonded to 3 H and N; its sort is unchecked against measurements", "r²SCAN": -0.2, "HSE06": -0.19, "PBEsol": -0.27}], "agreement": {"margin": 0.1, "all methods": {"on_each_member's_sign": {"agree": 2, "disagree": 0, "too_close_to_tell": 1}, "on_each_pair's_order": {"agree": 2, "disagree": 0, "too_close_to_tell": 1}}, "HSE06 against r²SCAN": {"on_each_member's_sign": {"agree": 2, "disagree": 0, "too_close_to_tell": 1}, "on_each_pair's_order": {"agree": 2, "disagree": 0, "too_close_to_tell": 1}, "mean_difference": 0.01, "mean_absolute_difference_as_percent_of_the_mean_size": 6.0, "mean_absolute_difference_in_changes_between_members_as_percent_of_their_mean_size": null}, "PBEsol against r²SCAN": {"on_each_member's_sign": {"agree": 2, "disagree": 0, "too_close_to_tell": 1}, "on_each_pair's_order": {"agree": 2, "disagree": 0, "too_close_to_tell": 1}, "mean_difference": -0.07, "mean_absolute_difference_as_percent_of_the_mean_size": 42.0, "mean_absolute_difference_in_changes_between_members_as_percent_of_their_mean_size": null}}}, {"quantity": "shift from free SiMe3(NMe2)'s C bonded to 3 H and Si, in eV", "methods_and_checks": ["Plane-wave PAW DFT in VASP 6.6.1, as the difference of total energies with and without a core hole, corrected on a surface for the hole's periodic images. Each functional takes the same structure, which r²SCAN+rVV10 in our DFT code relaxed, mostly from a learned potential's proposal. Each element's binding energies are tied to one measured line, so the functionals' agreement on their size shows little, and it's their changes between members that test them. The runs have a frozen core, and on our test molecules r²SCAN's 2p shifts of Al, Si, P and S were on average 6 to 7% larger than all-electron PySCF's, by up to 0.6 eV, and some metals' were off by as large a share or more. A small shift whose initial- and final-state parts nearly cancel can be off by a larger one. A member with unlike atoms of an element gives the sort that its note names. Unless the quantity names an element, that atom can be of another element from one member to the next, as the one that binds comes first. Outside metals each face has its own zero, its vacuum level, so a change of binding energy between faces includes that of their potentials, and spectra wouldn't show it as it stands. Members can differ in their site and coverage, and their own records have the known errors."], "members": [{"member": "bare 4H-SiC(11-20)", "note": "1s of C in SiMe3(NMe2), bonded to 3 H and Si; counted from free SiMe3(NMe2)'s C bonded to 3 H and Si (the one at 289.62 eV in r²SCAN, 1.88 Å from its heavy neighbour); its sort is unchecked against measurements. Of its like atoms that share a line, only the one with the hole gives the shift. They differ in the gas, so a step to another member can include a change of atom.", "r²SCAN": 0.33, "HSE06": 0.32, "PBEsol": 0.25}, {"member": "bare AlN(10-10)", "note": "1s of C in SiMe3(NMe2), bonded to 3 H and Si; counted from free SiMe3(NMe2)'s C bonded to 3 H and Si; its sort is unchecked against measurements", "r²SCAN": -0.51, "HSE06": -0.51, "PBEsol": -0.58}, {"member": "bare GaN(10-10)", "note": "1s of C in SiMe3(NMe2), bonded to 3 H and Si; counted from free SiMe3(NMe2)'s C bonded to 3 H and Si (the one at 289.62 eV in r²SCAN, 1.88 Å from its heavy neighbour); its sort is unchecked against measurements. Of its like atoms that share a line, only the one with the hole gives the shift. They differ in the gas, so a step to another member can include a change of atom.", "r²SCAN": -0.28, "HSE06": -0.28, "PBEsol": -0.33}], "agreement": {"margin": 0.1, "all methods": {"on_each_member's_sign": {"agree": 3, "disagree": 0}, "on_each_pair's_order": {"agree": 3, "disagree": 0}}, "HSE06 against r²SCAN": {"on_each_member's_sign": {"agree": 3, "disagree": 0}, "on_each_pair's_order": {"agree": 3, "disagree": 0}, "mean_difference": -0.00333, "mean_absolute_difference_as_percent_of_the_mean_size": 0.9, "mean_absolute_difference_in_changes_between_members_as_percent_of_their_mean_size": 1.2}, "PBEsol against r²SCAN": {"on_each_member's_sign": {"agree": 3, "disagree": 0}, "on_each_pair's_order": {"agree": 3, "disagree": 0}, "mean_difference": -0.0667, "mean_absolute_difference_as_percent_of_the_mean_size": 17.9, "mean_absolute_difference_in_changes_between_members_as_percent_of_their_mean_size": 3.6}}}, {"quantity": "shift from the substrate's own line, of a surface atom that the species has changed, in eV", "methods_and_checks": ["Plane-wave PAW DFT in VASP 6.6.1, as the difference of total energies with and without a core hole, corrected on a surface for the hole's periodic images. Each functional takes the same structure, which r²SCAN+rVV10 in our DFT code relaxed, mostly from a learned potential's proposal. Each element's binding energies are tied to one measured line, so the functionals' agreement on their size shows little, and it's their changes between members that test them. The runs have a frozen core, and on our test molecules r²SCAN's 2p shifts of Al, Si, P and S were on average 6 to 7% larger than all-electron PySCF's, by up to 0.6 eV, and some metals' were off by as large a share or more. A small shift whose initial- and final-state parts nearly cancel can be off by a larger one. A member with unlike atoms of an element gives the sort that its note names. Unless the quantity names an element, that atom can be of another element from one member to the next, as the one that binds comes first. Outside metals each face has its own zero, its vacuum level, so a change of binding energy between faces includes that of their potentials, and spectra wouldn't show it as it stands. Members can differ in their site and coverage, and their own records have the known errors."], "members": [{"member": "bare 4H-SiC(11-20)", "note": "2p3/2 of surface Si bonded to 3 C, and to N of the species; its sort is unchecked against measurements", "r²SCAN": 0.24, "HSE06": 0.27, "PBEsol": 0.2}, {"member": "bare AlN(10-10)", "note": "2p3/2 of surface Al bonded to 3 N, and to N of the species; its sort is unchecked against measurements", "r²SCAN": 0.41, "HSE06": 0.45, "PBEsol": 0.36}, {"member": "bare GaN(10-10)", "note": "2p3/2 of surface Ga bonded to 3 N, and to N of the species; its sort is unchecked against measurements", "r²SCAN": 0.27, "HSE06": 0.32, "PBEsol": 0.23}], "agreement": {"margin": 0.1, "all methods": {"on_each_member's_sign": {"agree": 3, "disagree": 0}, "on_each_pair's_order": {"agree": 2, "disagree": 0, "too_close_to_tell": 1}}, "HSE06 against r²SCAN": {"on_each_member's_sign": {"agree": 3, "disagree": 0}, "on_each_pair's_order": {"agree": 2, "disagree": 0, "too_close_to_tell": 1}, "mean_difference": 0.04, "mean_absolute_difference_as_percent_of_the_mean_size": 13.0, "mean_absolute_difference_in_changes_between_members_as_percent_of_their_mean_size": 11.8}, "PBEsol against r²SCAN": {"on_each_member's_sign": {"agree": 3, "disagree": 0}, "on_each_pair's_order": {"agree": 2, "disagree": 0, "too_close_to_tell": 1}, "mean_difference": -0.0433, "mean_absolute_difference_as_percent_of_the_mean_size": 14.1, "mean_absolute_difference_in_changes_between_members_as_percent_of_their_mean_size": 5.9}}}]}